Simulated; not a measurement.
{"formula": "Hf4PTe5", "space_group": "C2/m", "property": "optical response and colour of a metal", "method": {"name": "r²SCAN+rVV10", "program": "dft", "known_error": "In our tests on 21 metals, its reflectance near 633 nm missed the measured one by 4 percentage points in the median, but by 19 to 28 in copper, TiN and AuAl₂, and in an earlier test by 38 in VN."}, "notes": ["The spectrum is that of independent particles, without local fields or spin–orbit coupling. The free electrons' damping isn't calculated, but taken as 0.1 eV. The transitions between bands are smeared by 0.1 eV, and their lifetimes, which would smooth peaks and dips, are left out.", "A reflectance is a flat surface's at normal incidence, and the colour is that of its mirror reflection in daylight. They and ε are means over polarisations. The film is free-standing and has that mean ε, and the sunlight is AM1.5G. The sphere is far smaller than the wavelength, and a value for a range is a mean over photon energy.", "The lowest plasmon is taken as the first energy at which ε₁ rises through zero with an ε₂ under 2, or under 5 if that zero is sharp. The strongest peak of energy loss can lie far higher. Over 8 eV ε₁ often grazes zero, so the plasmon can be many eV wide, and another zero could have counted. Its energy hasn't been tested against measurement."], "values": {"unscreened_plasma_energy_of_free_electrons_eV": 2.28, "least_unscreened_plasma_energy_over_polarisations_eV": 1.08, "polarisation_of_plasmon_and_onset": "in the direction in which the crystal conducts best", "lowest_plasmon_eV": 18.28, "interband_onset_eV": null, "reflectance_percent": {"450 nm": 37, "550 nm": 46, "633 nm": 49, "650 nm": 50}, "permittivity_at_633_nm": {"ε1": 7.5, "ε2": 19}, "interband_ε2": {"0.5 eV": 14, "0.75 eV": 9.9, "1 eV": 11, "1.25 eV": 9.2, "1.5 eV": 11, "2 eV": 18, "3 eV": 8.6, "5 eV": 9.8}, "colour_CIELAB": {"L*": 73, "a*": 0, "b*": 10, "C*": 10}, "sunlight_absorbed_by_an_opaque_piece_percent": 56, "daylight_through_a_10_nm_film_percent": 30, "width_of_hyperbolic_range_eV": 0.34, "absorption_of_a_small_sphere_in_water_um2_per_um3": {"400 to 700 nm": 16, "700 to 1350 nm": 4.5}, "mean_interband_ε2_from_800_to_2500_nm": 11}, "structure": {"cell": {"a": 17.335, "b": 3.843, "c": 7.963, "beta": 102.46}, "sites": [["Hf", "4i", 0.149, 0, 0.0723], ["Hf", "4i", 0.4992, 0, 0.2169], ["P", "2a", 0, 0, 0], ["Te", "2c", 0, 0, 0.5], ["Te", "4i", 0.3287, 0, 0.1827], ["Te", "4i", 0.334, 0, 0.6589]], "relaxed_in": "r²SCAN+rVV10", "starting_structure": "a calculated one from the Alexandria database"}, "ground_state": {"method": "r²SCAN+rVV10", "program": "dft", "energy_above_hull_meV_per_atom": 28, "magnetic_order": "none"}, "notes_on_the_results": {"notes": ["The free electrons' plasma energy is 2.28 eV (3.4 along b, 1.7 along a and 1.1 perpendicular to the ab plane). The plasmon is given for light polarised in the direction in which the crystal conducts best. That polarisation's ε₁ first rises through zero at 1.12 eV, but with an ε₂ of 14 that is too damped to count as a plasmon. The lowest zero that is sharp, or has little loss, is the plasmon at 18.28 eV.", "Up to 8 eV, the mean ε₂ of the transitions between bands has local peaks of 19 at 1.9 eV and 11 at 4.4 eV. For light polarised in the direction in which the crystal conducts best, the ε₂ of the transitions between bands is already over 1 at 0.3 eV, the lowest energy that is looked at, so no onset is given. A clear window, in which it stays under 1 just above the plasmon, is looked for only where the plasmon lies under 5 eV.", "At 633 nm, depending on the polarisation, the reflectance runs from 48 to 51%, a contrast of 3 points.", "The absorption of a small sphere of it in water has no strong, clear peak between 0.5 and 5 eV, but rises to 42 μm² per μm³ by 5 eV. The sphere's plasmon needs ε₁ near −3.5 and a small ε₂.", "From 0.37 eV to 0.71 eV the crystal is hyperbolic: ε₁ is negative for one polarisation and positive for another, and in both larger in size than ε₂. The loss matters least at 0.52 eV, where ε is −43 + 23i along b and 16 + 8.6i perpendicular to the ab plane. Its lower end is set by the positive ε₁, and just beyond it ε is 11 + 11i nearly perpendicular to the ab plane. Its upper end is set by the negative ε₁, and just beyond it ε is −15 + 15i along b."]}, "run_times": {"this_property": ["r²SCAN+rVV10 single point with independent-particle optics (10 atoms, 270 k-points, 187 bands, k·p interpolation between the k-points): 66 s on 16 vCPUs (AMD EPYC)."]}}